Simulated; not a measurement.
{"formula": "K2Sr3Br8", "space_group": "C2/m", "property": "band gap", "method": {"name": "HSE06, without phonons or spin–orbit coupling, but for the values that name the coupling", "program": "dft"}, "notes": ["HSE06's band edges were sought on its k-mesh, at points where the ground state's bands lie at or near their edges, and where its own levels pointed to a narrower gap. So a place that symmetry doesn't fix is usually taken from those bands, and is only rough.", "Coordinates of k are in the reciprocal axes of the conventional cell."], "values": {"band_gap_eV": 5.73, "gap_type": "indirect", "valence_top_at": "near k = (0, 0.38, 0)", "conduction_bottom_at": "Γ", "least_direct_gap_eV": 5.77, "least_direct_gap_at": "Γ", "band_gap_with_spin_orbit_eV": 5.66}, "structure": {"cell": {"a": 15.925, "b": 9.008, "c": 7.634, "beta": 109.78}, "sites": [["K", "4i", 0.2693, 0, 0.8445], ["Sr", "2a", 0, 0, 0], ["Sr", "4h", 0, 0.2606, 0.5], ["Br", "4i", 0.1087, 0, 0.4165], ["Br", "4i", 0.3823, 0, 0.561], ["Br", "8j", 0.1157, 0.229, 0.9044]], "relaxed_in": "r²SCAN+rVV10", "starting_structure": "a calculated one from the Alexandria database"}, "ground_state": {"method": "r²SCAN+rVV10", "program": "dft", "energy_above_hull_meV_per_atom": 66, "band_gap_eV": 5.09, "magnetic_order": "none"}, "notes_on_the_results": {"notes": ["At their nearest, the two edges' k-points lie 0.27 Å⁻¹ apart.", "The gap with spin–orbit coupling is HSE06's, less the 0.07 eV that the coupling takes from the gap in r²SCAN on this structure."], "on_the_method": {"known_error": "In our tests on ten ionic halides to which it gave 4 to 6 eV, HSE06 was 1.1 to 2.6 eV narrower than the measured band gap."}}, "run_times": {"this_property": ["HSE06 single point with band energies (13 atoms, 12 k-points, bands at 6 k-points): 23 s on 16 vCPUs (Intel Xeon).", "r²SCAN single point, 2 runs (13 atoms): 11 s (24 k-points) and 25 s (80 k-points) on 4 vCPUs (Intel Xeon).", "r²SCAN single point with band energies, 2 runs (13 atoms, 24 k-points): 10 s (bands at 36 k-points) and 13 s (bands at 65 k-points) on 16 vCPUs (Intel Xeon).", "r²SCAN+SOC single point with band energies (13 atoms, 24 k-points, with a search for the band edges over many further k-points): 32 s on 16 vCPUs (Intel Xeon).", "Together these used 23 vCPU-minutes.", "Of these, the runs added for a study of the band edges with spin–orbit coupling (methods run: r²SCAN, r²SCAN+SOC) used 17 vCPU-minutes.", "A calculation may also rest on runs that weren't added for it."]}}